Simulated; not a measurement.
{"formula": "Ca6RhBi2", "space_group": "P-62m", "property": "magnetic ground state among collinear orders", "method": {"name": "r²SCAN+rVV10", "program": "dft", "known_error": "On metals with no moment on V to Ni or in an f shell in our tests, it told rightly whether a magnet has a net moment or is an antiferromagnet in 4 of 7, gave moments to 7 of 18 that have no magnetic order, and made weak magnets' moments several times too large. Its competing phases and elements may have used any of our builds. Put on one zero, their energies agreed within 0.13 meV per atom in nine of ten, but about one magnetic run in fifty ended in another state."}, "notes": ["The moments are spins alone, and a site's is that within a sphere whose radius is about 0.4 of its atom's shortest bond.", "A label such as Ca1 counts that element's sites, in the structure's order.", "The values with spin–orbit coupling rest on a further run, with no atom moved and the spins started along c. All the others leave it out.", "r²SCAN+rVV10 can give a metal moments that are too large, or that the real one lacks, and can choose the wrong order."], "caution": "Some of these results are doubtful; see the notes after them.", "structure": {"cell": {"a": 8.311, "c": 4.519}, "sites": [["Ca", "3f", 0.4019, 0, 0], ["Ca", "3g", 0.7615, 0, 0.5], ["Rh", "1a", 0, 0, 0], ["Bi", "2d", "1/3", "2/3", 0.5]], "relaxed_in": "r²SCAN+rVV10", "starting_structure": "a calculated one from the Alexandria database"}, "values": {"magnetic_order": "ferromagnetic", "kind_of_order_is_decided_in_this_method": false, "net_moment_μB_per_formula_unit": 1.76, "magnetisation_T": 0.076, "site_moments_μB": {"Ca1": 0.1, "Ca2": 0.08, "Rh": -0.21, "Bi": 0.04}, "spin_polarisation_at_fermi_level_percent": -62, "with_spin_orbit": {"sizes_of_spin_moments_μB": {"Rh": 0.19}, "net_spin_moment_μB_per_formula_unit": 1.57}, "without_it_on_the_same_k_points": {"sizes_of_spin_moments_μB": {"Rh": 0.19}, "net_spin_moment_μB_per_formula_unit": 1.59}, "list_of_orders": [{"order": "spins opposed in all of the Rh–Rh pairs at 4.52 Å and none at 8.31 Å", "energy_meV_per_magnetic_atom": -3.7}, {"order": "parallel spins", "energy_meV_per_magnetic_atom": 0}, {"order": "spins opposed in all of the Rh–Rh pairs at 4.52 Å and 2/3 at 8.31 Å", "energy_meV_per_magnetic_atom": 10.4}, {"order": "spins opposed in none of the Rh–Rh pairs at 4.52 Å and 2/3 at 8.31 Å", "energy_meV_per_magnetic_atom": 10.7}]}, "ground_state": {"method": "r²SCAN+rVV10", "program": "dft", "energy_above_hull_meV_per_atom": 39}, "notes_on_the_results": {"notes": ["By their coarse meshes of k-points, the list's energies can be several meV off.", "The polarisation is averaged over about 0.1 eV, and is negative since it favours the minority spin.", "The magnetic order is undecided, since the lowest states are too close to rank with confidence. One of them has opposed spins and no net moment, and the values are for another.", "This is the lowest state found from five collinear starts. The list's distances and energies, per Rh, are from rougher runs with fewer k-points, on the structure relaxed from parallel spins. With the two compared states relaxed and with the full k-points, the best other state lies 3.2 meV per Rh higher. Most of the moment lies outside the spheres of the atoms that count as magnetic, so these energies aren't couplings between those atoms' spins. The list leaves out the state without moments, which lies at +154."]}}